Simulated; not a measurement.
{"material": "amorphous SiO₂/largely crystalline HfO₂ with an oxide layer of 50% Ba and 50% Y", "family": "dipole layers between amorphous silica and largely crystalline hafnia", "design": {"dopant": "Y", "codopant": "Ba", "share": 50}, "added_cations_1e14_per_cm2": {"Ba": 3.63, "Y": 3.63}, "method": "Learned potentials made this structure. NEP89 quenched the two films, and PET-MAD relaxed them, and then, with every mass set to 25 u, melted the middle of the stack at 5000 K, held it at 3200 K for 4.5 ps, cooled it to 1400 K in 9 ps and then to 100 K, and relaxed it. r²SCAN at 500 eV (PAW, Γ point, dipole correction) then relaxed it for up to 12 steps, towards 0.12 eV/Å. Atoms tagged 0 stayed where the potentials put them, and those tagged 2 moved as one body. The undoped stacks' and crystalline oxides' values were calculated beforehand in the DFT code, with the same PAW files. A threshold shift is the vacuum step of a blank, which is the same stack with a layer of HfO₂, less this stack's.", "check_against_measurements": "This method missed its check: for six elements, differences between mean shifts were 0.32 V off, where 0.25 was allowed and predicting no change gives 0.44. That supports a large change's direction, and not its size. The other quantities are unchecked. No measured shift was compared for Ba. Measured with Y alone, in other stacks: −0.14 V for 0.1 nm of its oxide, and −0.22 V for 0.7 nm (Zheng et al., IEEE Transactions on Electron Devices, 2022).", "limits": "There is no silicon channel, gate metal or fixed charge, and the layer was put at the interface by hand. The potentials have no explicit long-range electrostatics. PET-MAD's energies favour large dipoles more than r²SCAN's do, so it probably exaggerates differences between layers. The slab's free faces can set its gap. The melt's height is fixed by an assumed volume for each oxide, which the added thickness mostly repeats.", "note": "This is one small glass. Its step scatters from glass to glass by 0.6 to 1.2 V, depending on the layer, so only the mean of many is a prediction. A state's shares are as the DFT code divides it among the atoms, and another division would give other shares.", "zero_of_the_shifts": "The blank only adds HfO₂ to HfO₂, which should shift nothing, yet its vacuum step lies 0.26 ± 0.05 V from that of the stack with no layer, for an unknown cause. So the zero of these shifts is unsure by about that much, and those from the blank were mostly more negative than the measured ones.", "threshold_shift_of_all_cells_V": {"mean": -1.091, "standard_error": 0.063, "cells": 128, "mean_from_the_stack_with_no_layer": -0.827}, "r2SCAN": {"vacuum_step_hafnia_less_silica_eV": -0.663, "slab_gap_eV": 4.216, "highest_filled_state_shares": {"O": 0.91, "Si": 0.0, "Hf": 0.01, "Y": 0.02, "Ba": 0.05}, "lowest_empty_state_shares": {"O": 0.39, "Si": 0.0, "Hf": 0.61, "Y": 0.0, "Ba": 0.0}, "threshold_shift_V": -0.627, "largest_force_left_eV_per_angstrom": 0.109, "dopants": {"Ba": {"effective_coordination_number": 5.3, "oxygen_bond_angstrom": 2.734, "share_of_its_oxygens_on_Si": 0.6, "share_of_its_oxygens_on_Hf": 0.35}, "Y": {"effective_coordination_number": 5.23, "oxygen_bond_angstrom": 2.243, "share_of_its_oxygens_on_Si": 0.37, "share_of_its_oxygens_on_Hf": 0.58}}, "Si_O_Si_bridges": 44, "oxygens_on_one_Si": 8, "O_O_bonds": 0}, "structure_from_the_learned_potentials": {"cell_angstrom": [10.5, 10.5, 29.0], "elements": "O O O Si O Si Si Si Si O O O Si O O Si O O Si O Si O O Si O Si O Si O Si O O O O O Si O O Si O Si O O O O O O Si O O O O O O O Si O Si Si Si Si O Si O O O O O Si O O O O Hf O Hf Hf O O O O O O O O O Hf Hf O O O Hf O Hf O O O O Hf O Hf O O O Hf O Hf Hf O O O O Hf Hf Hf O Hf Hf O Hf O O O Hf Hf Hf O O O Hf O Hf O O O O O O O O Hf O O O O O O O O O Y Ba Ba Y O Y Ba O O Ba O Y", "tags": "101001111001011111000011000010001111110101010010000100011110101101010100221221221222211121211122222122112111212212211112111122121221112121111222111111111111111111", "positions_angstrom": [[3.98, 7.117, 11.803], [8.64, 5.703, 7.345], [2.243, 9.771, 8.925], [5.654, 4.928, 6.536], [6.681, 10.021, 8.645], [5.347, 0.298, 8.322], [2.578, 6.296, 11.665], [0.708, 8.639, 12.599], [1.512, 4.796, 9.083], [6.353, 4.644, 7.982], [8.553, 8.902, 7.227], [1.602, 9.17, 13.803], [1.719, 0.686, 8.326], [3.698, 0.14, 12.205], [8.144, 4.925, 9.724], [9.37, 0.193, 11.236], [6.063, 1.204, 11.822], [10.263, 5.38, 13.61], [2.967, 1.622, 5.757], [2.766, 3.223, 5.446], [8.082, 9.222, 8.724], [2.188, 3.916, 7.815], [7.938, 7.715, 9.332], [0.664, 2.501, 10.711], [8.873, 7.211, 5.198], [7.969, 4.474, 8.192], [9.904, 9.843, 5.186], [2.728, 4.519, 6.4], [0.173, 9.827, 11.649], [0.227, 0.651, 5.727], [0.451, 7.987, 6.568], [4.494, 1.259, 5.264], [2.549, 5.404, 10.229], [8.945, 10.089, 9.779], [8.301, 0.158, 12.472], [3.452, 8.812, 8.427], [1.508, 1.603, 9.623], [6.275, 6.515, 10.814], [8.563, 2.838, 5.804], [1.491, 2.773, 12.038], [8.208, 5.837, 5.774], [4.685, 0.603, 9.789], [2.876, 1.287, 7.351], [7.381, 2.445, 13.73], [8.455, 3.114, 7.418], [5.592, 3.574, 5.67], [2.696, 5.23, 12.834], [9.53, 8.482, 6.014], [0.432, 0.506, 7.343], [6.58, 5.996, 5.727], [1.726, 0.815, 5.065], [1.388, 7.41, 11.738], [4.114, 5.325, 6.661], [0.811, 6.047, 8.354], [7.326, 1.817, 5.389], [7.831, 6.437, 10.306], [4.432, 9.725, 7.506], [7.023, 0.968, 13.157], [5.141, 7.683, 10.863], [1.43, 6.865, 7.102], [5.007, 0.044, 11.328], [1.761, 5.754, 5.951], [9.232, 6.506, 13.04], [9.747, 1.756, 10.988], [8.563, 4.352, 5.119], [0.424, 3.883, 9.843], [5.712, 1.647, 7.503], [4.432, 8.098, 9.486], [5.797, 2.002, 5.932], [8.938, 6.556, 11.452], [2.737, 7.598, 7.732], [9.898, 2.016, 5.423], [8.227, 3.037, 22.122], [9.701, 10.036, 23.506], [4.437, 1.323, 19.947], [9.702, 3.036, 23.506], [1.863, 8.286, 22.403], [8.675, 8.112, 16.609], [0.496, 4.784, 23.874], [2.976, 6.536, 22.118], [1.157, 2.716, 17.997], [5.697, 6.538, 21.925], [8.555, 1.288, 23.935], [3.304, 4.786, 23.933], [8.225, 6.54, 22.122], [3.509, 8.704, 15.903], [7.808, 4.774, 18.295], [3.323, 8.465, 17.834], [0.496, 8.287, 23.877], [6.861, 8.232, 20.28], [5.696, 10.037, 21.925], [5.599, 10.067, 19.743], [3.964, 3.234, 18.019], [0.45, 6.707, 19.739], [0.45, 3.036, 21.918], [5.745, 1.286, 23.881], [2.979, 3.037, 22.118], [8.556, 8.289, 23.935], [4.45, 3.035, 23.508], [6.179, 0.138, 14.27], [7.114, 1.288, 22.41], [3.303, 1.287, 23.932], [4.376, 8.361, 19.71], [1.741, 9.817, 18.207], [7.115, 4.787, 22.408], [9.099, 3.331, 18.958], [5.373, 6.58, 19.75], [0.616, 9.97, 19.843], [0.447, 10.035, 21.919], [6.781, 4.782, 20.175], [0.448, 6.537, 21.92], [8.557, 4.789, 23.934], [8.078, 1.392, 18.634], [7.112, 8.288, 22.412], [1.866, 4.785, 22.403], [1.689, 1.314, 20.254], [5.273, 3.155, 19.796], [2.845, 5.008, 18.039], [4.16, 6.51, 17.908], [4.447, 10.036, 23.509], [1.65, 8.262, 20.386], [6.73, 6.589, 18.192], [4.186, 4.898, 19.939], [8.128, 8.094, 18.459], [1.864, 1.287, 22.402], [9.701, 6.537, 23.506], [9.751, 0.998, 19.681], [5.745, 4.786, 23.879], [7.727, 4.43, 16.351], [4.448, 6.535, 23.509], [5.7, 3.036, 21.924], [0.301, 1.785, 16.45], [7.206, 10.01, 18.388], [2.251, 4.862, 16.179], [3.303, 8.286, 23.931], [1.627, 6.855, 18.14], [0.496, 1.287, 23.874], [6.933, 1.249, 20.336], [9.027, 1.088, 16.885], [9.776, 8.517, 19.52], [0.32, 2.873, 19.816], [2.975, 10.037, 22.119], [8.224, 10.038, 22.122], [5.744, 8.286, 23.884], [4.499, 10.177, 17.943], [6.632, 2.884, 18.27], [10.454, 2.994, 15.004], [1.303, 4.76, 19.948], [3.604, 2.418, 14.163], [9.886, 7.976, 13.367], [2.983, 1.252, 18.285], [0.659, 7.39, 15.733], [4.007, 3.045, 11.644], [3.227, 0.007, 14.384], [9.261, 6.136, 18.784], [1.883, 3.81, 14.203], [6.62, 8.141, 15.158], [2.003, 0.95, 16.004], [7.863, 6.188, 13.836], [5.601, 2.562, 15.813], [5.755, 9.084, 11.431], [8.62, 4.078, 14.472]]}, "structure_after_r2SCAN": {"cell_angstrom": [10.5, 10.5, 29.0], "elements": "O O O Si O Si Si Si Si O O O Si O O Si O O Si O Si O O Si O Si O Si O Si O O O O O Si O O Si O Si O O O O O O Si O O O O O O O Si O Si Si Si Si O Si O O O O O Si O O O O Hf O Hf Hf O O O O O O O O O Hf Hf O O O Hf O Hf O O O O Hf O Hf O O O Hf O Hf Hf O O O O Hf Hf Hf O Hf Hf O Hf O O O Hf Hf Hf O O O Hf O Hf O O O O O O O O Hf O O O O O O O O O Y Ba Ba Y O Y Ba O O Ba O Y", "tags": "101001111001011111000011000010001111110101010010000100011110101101010100221221221222211121211122222122112111212212211112111122121221112121111222111111111111111111", "positions_angstrom": [[3.984, 7.116, 11.73], [8.64, 5.703, 7.345], [2.265, 9.771, 8.91], [5.654, 4.928, 6.536], [6.681, 10.021, 8.645], [5.348, 0.284, 8.296], [2.615, 6.239, 11.629], [0.766, 8.573, 12.544], [1.504, 4.785, 9.076], [6.353, 4.644, 7.982], [8.553, 8.902, 7.227], [1.723, 9.054, 13.715], [1.719, 0.686, 8.326], [3.738, 0.051, 12.127], [8.155, 4.91, 9.722], [9.417, 0.139, 11.216], [6.124, 1.133, 11.738], [10.362, 5.35, 13.519], [2.967, 1.622, 5.757], [2.766, 3.223, 5.446], [8.082, 9.222, 8.724], [2.188, 3.916, 7.815], [7.931, 7.711, 9.319], [0.657, 2.489, 10.693], [8.873, 7.211, 5.198], [7.969, 4.474, 8.192], [9.904, 9.843, 5.186], [2.728, 4.519, 6.4], [0.229, 9.777, 11.608], [0.227, 0.651, 5.727], [0.451, 7.987, 6.568], [4.494, 1.259, 5.264], [2.572, 5.358, 10.193], [8.98, 10.07, 9.753], [8.343, 0.056, 12.437], [3.47, 8.809, 8.406], [1.514, 1.601, 9.613], [6.292, 6.475, 10.783], [8.563, 2.838, 5.804], [1.499, 2.75, 12.003], [8.208, 5.837, 5.774], [4.679, 0.575, 9.752], [2.876, 1.287, 7.351], [7.468, 2.361, 13.628], [8.455, 3.114, 7.418], [5.592, 3.574, 5.67], [2.797, 5.174, 12.786], [9.53, 8.482, 6.014], [0.432, 0.506, 7.343], [6.58, 5.996, 5.727], [1.726, 0.815, 5.065], [1.401, 7.328, 11.669], [4.114, 5.325, 6.661], [0.811, 6.047, 8.354], [7.326, 1.817, 5.389], [7.854, 6.432, 10.294], [4.438, 9.719, 7.465], [7.067, 0.894, 13.084], [5.165, 7.646, 10.805], [1.43, 6.865, 7.102], [5.052, -0.014, 11.268], [1.761, 5.754, 5.951], [9.3, 6.467, 13.006], [9.761, 1.713, 10.981], [8.563, 4.352, 5.119], [0.408, 3.869, 9.827], [5.712, 1.647, 7.503], [4.489, 8.066, 9.41], [5.797, 2.002, 5.932], [8.971, 6.565, 11.421], [2.737, 7.598, 7.732], [9.898, 2.016, 5.423], [8.418, 2.726, 21.965], [9.892, 9.726, 23.35], [4.622, 1.013, 19.795], [9.894, 2.726, 23.35], [2.055, 7.975, 22.247], [8.899, 7.876, 16.506], [0.688, 4.474, 23.718], [3.168, 6.225, 21.962], [1.357, 2.459, 17.862], [5.889, 6.227, 21.768], [8.747, 0.977, 23.778], [3.496, 4.476, 23.776], [8.416, 6.229, 21.966], [3.685, 8.444, 15.766], [8.005, 4.479, 18.172], [3.523, 8.155, 17.7], [0.687, 7.976, 23.72], [7.064, 7.927, 20.132], [5.888, 9.726, 21.769], [5.799, 9.772, 19.583], [4.15, 2.939, 17.905], [0.648, 6.406, 19.599], [0.642, 2.725, 21.762], [5.936, 0.975, 23.725], [3.17, 2.726, 21.962], [8.748, 7.978, 23.779], [4.642, 2.724, 23.352], [6.191, 0.076, 14.177], [7.305, 0.977, 22.254], [3.495, 0.976, 23.775], [4.581, 8.066, 19.566], [1.943, 9.499, 18.047], [7.307, 4.477, 22.252], [9.288, 3.024, 18.808], [5.568, 6.278, 19.607], [0.823, 9.658, 19.688], [0.639, 9.724, 21.763], [6.978, 4.476, 20.028], [0.64, 6.226, 21.763], [8.748, 4.478, 23.778], [8.258, 1.092, 18.439], [7.303, 7.977, 22.255], [2.057, 4.474, 22.247], [1.878, 1.001, 20.091], [5.473, 2.838, 19.648], [3.016, 4.714, 17.961], [4.351, 6.202, 17.785], [4.639, 9.725, 23.353], [1.859, 7.956, 20.23], [6.924, 6.289, 18.049], [4.387, 4.594, 19.816], [8.334, 7.776, 18.344], [2.056, 0.976, 22.246], [9.892, 6.226, 23.35], [9.958, 0.676, 19.435], [5.937, 4.475, 23.722], [7.891, 4.2, 16.223], [4.64, 6.224, 23.352], [5.891, 2.725, 21.768], [0.438, 1.611, 16.302], [7.405, 9.698, 18.228], [2.473, 4.597, 16.092], [3.494, 7.976, 23.774], [1.823, 6.563, 18.006], [0.687, 0.977, 23.718], [7.132, 0.957, 20.164], [9.18, 0.856, 16.666], [9.987, 8.202, 19.387], [0.501, 2.553, 19.666], [3.167, 9.726, 21.963], [8.416, 9.727, 21.966], [5.935, 7.976, 23.727], [4.7, 9.872, 17.797], [6.819, 2.594, 18.103], [10.582, 2.9, 14.93], [1.502, 4.453, 19.803], [3.703, 2.314, 14.007], [9.946, 7.94, 13.335], [3.17, 0.953, 18.128], [0.84, 7.247, 15.632], [4.018, 2.93, 11.528], [3.392, -0.179, 14.308], [9.46, 5.833, 18.641], [2.008, 3.69, 14.122], [6.79, 8.124, 15.135], [2.109, 0.723, 15.857], [7.942, 6.115, 13.797], [5.654, 2.603, 15.674], [5.81, 9.036, 11.356], [8.756, 3.97, 14.336]]}, "run_times": ["melt and quench of 2 cells with the learned potential PET-MAD, 64 runs (162 atoms): 2,029 to 4,530 s each on 4 vCPUs (AMD EPYC, Intel Xeon).", "r²SCAN relaxation, 128 runs (162 atoms): 105 to 1,453 s each on 16 vCPUs (AMD EPYC, Intel Xeon).", "HSE06 single point, 4 runs (162 atoms): 361 to 460 s each on 16 vCPUs (AMD EPYC)."]}